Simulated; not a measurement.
{"formula": "PtSe2", "space_group": "P-3m1", "property": "phonon spectrum", "method": {"name": "harmonic phonons by finite displacements in r²SCAN+rVV10", "program": "The DFT code for the forces and phonopy 4.13 for the interpolation, with our own scripts for the force constants and sums", "known_error": "In our tests on crystals that r²SCAN makes metals without moments, the entropy at 298 K was typically 2% from the measured one and at worst 13% too low (13 crystals), the highest optical frequency at Γ, without any longitudinal shift, typically 4% and at worst 14% (14), and the zone's boundary wasn't tested."}, "notes": ["The force constants are from frozen waves at 8 distinct wavevectors, on a superlattice that is at least 10 Å across.", "The electrons are smeared by 0.15 eV, which weakens any anomaly that comes from the Fermi surface.", "The sums over the modes are given whether or not the crystal survives to each temperature, and leave out anharmonicity, thermal expansion and the electrons' part.", "The k-points can move a metal's low modes far: in our tests a denser mesh raised one by half in one metal, and made a large imaginary one real in another.", "An instability that the Fermi surface causes between the calculated wavevectors could be missed, as could a weak one to a uniform strain.", "The Debye temperature is that of a Debye spectrum with the same mean frequency, and can lie far from the usual one, which rests on the sound waves.", "The dispersion's lines are in the reciprocal axes of the conventional cell, and run from Γ up to the wave that doubles the primitive cell. A point with * is interpolated, which is least sure for the lowest branches, and can make a real mode imaginary.", "The values leave out spin–orbit coupling."], "caution": "Some of these results are doubtful; see the notes after them.", "values": {"has_imaginary_modes": false, "highest_frequency_cm-1": 234, "optical_frequencies_at_gamma_cm-1": [176, 176, 207, 215, 215, 227], "frequencies_at_zone_boundary_cm-1": {"A": [30, 30, 32, 176, 176, 204, 230, 230, 234], "L": [87, 100, 163, 164, 167, 208, 208, 211, 224], "M": [94, 107, 162, 162, 167, 202, 210, 224, 224]}, "dispersion_cm-1": {"(ζ, 0, 0)": {"ζ = 0": [0, 0, 0, 176, 176, 207, 215, 215, 227], "ζ = 1/8*": [22, 34, 56, 180, 184, 208, 214, 218, 223], "ζ = 1/4*": [49, 67, 105, 184, 193, 208, 214, 214, 221], "ζ = 3/8*": [78, 94, 142, 175, 179, 204, 216, 220, 220], "ζ = 1/2": [94, 107, 162, 162, 167, 202, 210, 224, 224]}, "(ζ, ζ, 0)": {"ζ = 0": [0, 0, 0, 176, 176, 207, 215, 215, 227], "ζ = 1/6": [50, 84, 116, 188, 190, 207, 207, 214, 223], "ζ = 1/4*": [76, 119, 144, 170, 187, 196, 202, 215, 220], "ζ = 1/3": [85, 139, 139, 174, 174, 199, 199, 208, 216], "ζ = 1/2": [94, 107, 162, 162, 167, 202, 210, 224, 224]}, "(0, 0, ζ)": {"ζ = 0": [0, 0, 0, 176, 176, 207, 215, 215, 227], "ζ = 1/8*": [12, 12, 13, 176, 176, 206, 217, 217, 229], "ζ = 1/4*": [22, 22, 23, 176, 176, 205, 223, 223, 231], "ζ = 3/8*": [28, 28, 30, 176, 176, 204, 228, 228, 233], "ζ = 1/2": [30, 30, 32, 176, 176, 204, 230, 230, 234]}}, "density_of_states": {"bin_width_cm-1": 20, "percent_of_modes": [0, 3, 4, 5, 8, 5, 4, 5, 11, 13, 34, 9]}, "mean_frequency_cm-1": 166, "mean_frequency_by_element_cm-1": {"Pt": 143, "Se": 177}, "debye_temperature_of_the_mean_frequency_K": 318, "widest_gap_cm-1": 0, "zero_point_energy_meV_per_atom": 30.8, "vibrational_free_energy_meV_per_atom": {"50 K": 30, "100 K": 26, "200 K": 7, "298 K": -23, "600 K": -157, "1000 K": -396}, "vibrational_entropy_J_per_K_mol_atoms": {"50 K": 3.6, "100 K": 11.3, "200 K": 24.6, "298 K": 33.7, "600 K": 50.6, "1000 K": 63.2}, "isochoric_heat_capacity_J_per_K_mol_atoms": {"50 K": 6.6, "100 K": 15.7, "200 K": 21.9, "298 K": 23.5, "600 K": 24.6, "1000 K": 24.8}, "isochoric_specific_heat_at_298_K_J_per_g_K": 0.2, "mean_on_site_force_constant_N_per_m": {"Pt": 285, "Se": 157}, "rms_displacement_along_one_axis_at_298_K_Å": {"Pt": 0.08, "Se": 0.088}, "rms_displacement_along_one_axis_at_0_K_Å": {"Pt": 0.029, "Se": 0.039}, "rms_displacement_by_axis_at_298_K_Å": {"Pt": {"c": 0.105, "perpendicular to c": 0.064}, "Se": {"c": 0.105, "perpendicular to c": 0.079}}}, "structure": {"cell": {"a": 3.729, "c": 5.27}, "sites": [["Pt", "1a", 0, 0, 0], ["Se", "2d", "1/3", "2/3", 0.2465]], "relaxed_in": "r²SCAN+rVV10", "starting_structure": "a calculated one from the Open Quantum Materials Database"}, "ground_state": {"method": "r²SCAN+rVV10", "program": "dft", "energy_above_hull_meV_per_atom": 0, "magnetic_order": "none"}, "notes_on_the_results": {"notes": ["The zone's boundary is listed only where a wave doubles the cell. The softest mode there has 60% of its kinetic energy on Pt and 40% on Se, and moves the atoms mostly perpendicular to c.", "The spectrum has no gap wider than 6 cm⁻¹.", "The displacements are rough, since they rest on long waves that slide layers, chains or molecules past one another.", "It's calculated as a metal, without LO–TO splitting, so if the real crystal has a gap, the top of each band of modes may be too low.", "The remaining notes are on the crystal's structure and ground state.", "The crystal's relaxation moved far from the starting structure.", "The crystal's relaxation began in space group C2/m with 3 atoms in the primitive cell, and ended within 0.03 Å of the higher symmetry of space group P-3m1."]}, "run_times": {"this_property": ["r²SCAN+rVV10 single point, 25 runs: from 20 s (3 atoms, 2,592 k-points) to 2.3 min (18 atoms, 432 k-points) on 16 vCPUs (AMD EPYC), summing to 23 min.", "phonopy, phonon spectrum and thermal properties from given force constants (3 atoms): 2 s on 4 vCPUs (AMD EPYC).", "phonopy, phonon density of states from given force constants (3 atoms): 2 s on 4 vCPUs (AMD EPYC).", "phonopy, phonon dispersion from given force constants (3 atoms): 2 s on 4 vCPUs (AMD EPYC).", "Together these used 6.1 vCPU-hours."]}}